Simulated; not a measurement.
{"formula": "Pt2Cu5", "space_group": "C2/c", "property": "Bader charges", "method": {"name": "r²SCAN, with Bader's analysis of the density", "program": "our DFT code", "known_error": "In our tests on over 100 crystals, our DFT code's and VASP's mean charges of an element differed by 0.01 e in the median, and by about 0.3 e at most, in perchlorates, where our DFT code's match a calculation with all the electrons."}, "notes": ["Sites are numbered by element in the order of the structure's list, and are given only where an element's atoms differ by 0.05 e or more.", "A Bader charge is not an oxidation state: in a salt it's usually smaller, and in an alloy it also counts how the atoms share the space.", "Our own script averages the atoms' charges, and gives any maximum of the density on a bond between two like atoms of a non-metal or metalloid to those atoms.", "Electrons between the atoms, as in an electride, count as an atom's unless the density has a maximum there.", "The values leave out spin–orbit coupling."], "structure": {"cell": {"a": 11.684, "b": 4.47, "c": 6.821, "beta": 92.86}, "sites": [["Pt", "8f", 0.0766, 0.1786, 0.1048], ["Cu", "4e", 0, 0.6744, 0.25], ["Cu", "8f", 0.1478, 0.3282, 0.463], ["Cu", "8f", 0.2145, 0.169, 0.8165]], "relaxed_in": "r²SCAN", "starting_structure": "a calculated one from the Alexandria database"}, "values": {"mean_charges_e": {"Pt": -0.57, "Cu": 0.23}, "charges_of_unlike_sites_e": {"Cu1": 0.31, "Cu2": 0.22, "Cu3": 0.19}, "mean_basin_volumes_Å3": {"Pt": 17.3, "Cu": 10.9}}, "ground_state": {"method": "r²SCAN", "program": "our DFT code", "energy_above_hull_meV_per_atom": 45, "magnetic_order": "none"}, "notes_on_the_results": {"notes": ["The remaining notes are on the crystal's structure and ground state.", "Another structure of this formula, one from Alexandria in space group C2/m, lies 9 meV per atom below the crystal."]}, "run_times": {"this_property": ["Our DFT code, r²SCAN single point with Bader charges (14 atoms, 576 k-points): 45 s on 16 vCPUs (Intel Xeon)."]}}